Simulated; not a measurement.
{"formula": "Sn2P", "space_group": "Cmcm", "property": "Bader charges", "method": {"name": "r²SCAN, with Bader's analysis of the density", "program": "our DFT code", "known_error": "In our tests on over 100 crystals, our DFT code's and VASP's mean charges of an element differed by 0.01 e in the median, and by about 0.3 e at most, in perchlorates, where our DFT code's match a calculation with all the electrons."}, "notes": ["Sites are numbered by element in the order of the structure's list, and are given only where an element's atoms differ by 0.05 e or more.", "A Bader charge is not an oxidation state: in a salt it's usually smaller, and in an alloy it also counts how the atoms share the space.", "Our own script averages the atoms' charges, and gives any maximum of the density on a bond between two like atoms of a non-metal or metalloid to those atoms.", "Electrons between the atoms, as in an electride, count as an atom's unless the density has a maximum there.", "The values leave out spin–orbit coupling.", "The remaining notes are on the crystal's structure and ground state.", "r²SCAN puts grey tin, the reference for Sn, about 0.1 eV per atom too far below white tin, the metal (against the real difference in Mehl et al., arXiv:2010.07168). So a metal's formation energy can be about 0.1 eV too high for each Sn atom, as our fit to measured intermetallics also finds, with a wide scatter. That changes its energy above the hull only where elemental Sn is a competing phase."], "values": {"mean_charges_e": {"Sn": 0.48, "P": -0.97}, "charges_of_unlike_sites_e": {"Sn1": 0.34, "Sn2": 0.63}, "mean_basin_volumes_Å3": {"Sn": 24.3, "P": 24.1}}, "structure": {"cell": {"a": 3.857, "b": 12.878, "c": 5.853}, "sites": [["Sn", "4c", 0, 0.0247, 0.25], ["Sn", "4c", 0, 0.3239, 0.25], ["P", "4c", 0, 0.6745, 0.25]], "relaxed_in": "r²SCAN", "starting_structure": "a calculated one from the Alexandria database"}, "ground_state": {"method": "r²SCAN", "program": "our DFT code", "energy_above_hull_meV_per_atom": 105, "magnetic_order": "none"}, "run_times": {"this_property": ["Our DFT code, r²SCAN single point with Bader charges (6 atoms, 648 k-points): 15 s on 4 vCPUs (AMD EPYC)."]}}